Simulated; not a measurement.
{"formula": "Co5SiB2", "space_group": "I4/mcm", "property": "relaxed structure and formation energy", "method": {"name": "r²SCAN", "program": "dft", "known_error": "On magnetic metals in our tests, it missed measured formation enthalpies by 0.08 eV per atom and volumes by 2% on average. Its competing phases and elements may have used one too. Put on one zero, their energies agreed within 0.13 meV per atom in nine of ten, but about one magnetic run in fifty ended in another state."}, "notes": ["A learned potential took the relaxation's first steps, and DFT finished it. No distortion of lower symmetry was looked for, except any that an order of spins or orbitals brings, so the crystal may be unstable against one.", "The hull is built from a list of measured and predicted phases of these elements, in the same method. Most of those were relaxed by a learned potential and then loosely by DFT, which in a few left the potential's cell as it was.", "In our tests the cohesive energies of 22 transition metals missed by 0.4 eV per atom on average, and a compound carries its elements' errors in proportion.", "The states at the Fermi level are averaged over about 0.1 eV.", "A label such as Co1 counts that element's sites, in the structure's order.", "Our list of phases has no other structure of this formula, so none was compared.", "r²SCAN puts the magnetic metals Cr, Fe and Co too low in energy beside many of their compounds, so one that has been made can seem unstable, most of all where that element is among its competing phases. In our tests, the formation energies of CoSb, Co₂P, Zr₂Co, HfCo₂, FeGe, FeSi and Cr₃Si lay about 0.1 to 0.2 eV per atom above measured ones, but those of Pt's alloys with Cr or Fe (CrPt₃, FePt, FePt₃ and Fe₃Pt) lay about as far below.", "r²SCAN can give a metal moments that are too large, or that the real one lacks, and can choose the wrong order."], "caution": "Some of these results are doubtful; see the notes after them.", "values": {"formation_energy_eV_per_atom": -0.25, "energy_above_hull_meV_per_atom": 17, "cohesive_energy_eV_per_atom": 5.34, "band_gap_eV": 0.0, "states_at_fermi_level_per_eV_per_atom": 0.35, "unenhanced_sommerfeld_coefficient_mJ_per_K2_per_mol_of_atoms": 0.84, "density_g_per_cm3": 7.74, "volume_Å3_per_atom": 9.24, "magnetic_order": "ferromagnetic", "kind_of_order_is_decided_in_this_method": false, "net_moment_μB_per_formula_unit": 5.45, "dimensions_of_bonding": 3, "is_polar": false, "nearest_neighbours_Å": {"B–B": 1.98, "Co–B": 2.09, "Co–Si": 2.34}, "neighbours": {"Co1": "4 B at 2.17 Å, 2 Si at 2.44 Å and 8 Co at 2.46 Å", "Co2": "3 B (2 at 2.09 and 1 at 2.11 Å), 2 Si at 2.34 Å and 5 Co at 2.46 to 2.67 Å", "Si": "10 Co (8 at 2.34 and 2 at 2.44 Å)", "B": "1 B at 1.98 Å and 8 Co (4 at 2.09, 2 at 2.11 and 2 at 2.17 Å)"}, "shortest_distances_of_other_pairs_Å": {"Si–Si": 3.89}, "lowest_mixture_of_other_formulas": [{"formula": "Co19Si8B4", "space_group": "C2", "share_of_atoms": 0.484, "formation_energy_eV_per_atom": -0.329, "structure_is_from": "the Materials Project"}, {"formula": "CoB", "space_group": "Pnma", "share_of_atoms": 0.375, "formation_energy_eV_per_atom": -0.287, "structure_is_from": "the Materials Project"}, {"formula": "Co", "share_of_atoms": 0.141}], "energy_above_that_mixture_meV_per_atom": 17}, "structure": {"cell": {"a": 5.504, "c": 9.757}, "sites": [["Co", "4c", 0, 0, 0], ["Co", "16l", 0.1624, 0.6624, 0.137], ["Si", "4a", 0, 0, 0.25], ["B", "8h", 0.3727, 0.8727, 0]], "relaxed_in": "r²SCAN", "before_relaxation": {"source": "a calculated one, made by putting other elements into a structure from the Materials Project or the Crystallography Open Database and relaxing it with the learned potential PET-OMat", "space_group": "I4/mcm", "cell": {"a": 5.525, "c": 9.741}, "sites": [["Co", "4c", 0, 0, 0], ["Co", "16l", 0.1628, 0.6628, 0.136], ["Si", "4a", 0, 0, 0.25], ["B", "8h", 0.3721, 0.8721, 0]]}}, "notes_on_the_results": {"notes": ["The formation energy is relative to ferromagnetic fcc Co (lower in r²SCAN than its usual form), diamond Si and α-rhombohedral B.", "The relaxed crystal is itself among the listed phases, one built by analogy with a form of Fe₅SiB₂.", "The magnetic order is undecided, since the lowest states are too close to rank with confidence."]}, "run_times": {"relaxation_and_ground_state": ["The learned potential PET-OMat, first guess at the structure, which DFT may not use (16 atoms): 10 s on 4 vCPUs (AMD EPYC).", "r²SCAN single point, 5 runs (16 atoms): from 14 s (288 k-points, light settings) to 57 s (288 k-points, spin-polarised, light settings) on 4 vCPUs (AMD EPYC), summing to 2.5 min.", "r²SCAN single point, 13 runs (spin-polarised): from 11 s (16 atoms, 288 k-points, light settings) to 42 s (32 atoms, 144 k-points, light settings) on 16 vCPUs, summing to 4.9 min.", "r²SCAN relaxation, 3 runs (spin-polarised): from 14 s (16 atoms, 245 k-points, 6 steps) to 73 s (32 atoms, 128 k-points, 6 steps) on 16 vCPUs (AMD EPYC), summing to 1.9 min.", "r²SCAN single point (16 atoms, 288 k-points, spin-polarised, light settings): 63 s on 4 vCPUs (AMD EPYC).", "r²SCAN single point, 30 runs (spin-polarised, light settings): from 27 s to 5.9 min (both of those: 16 atoms, 288 k-points) on 16 vCPUs, summing to 1.9 h.", "r²SCAN single point, 19 runs (16 atoms, 288 k-points, spin-polarised, light settings): 2.6 to 6.4 min each on 32 vCPUs, summing to 76 min.", "r²SCAN single point, with its SCF unconverged, 16 runs (16 atoms, 288 k-points, spin-polarised, light settings): 2.9 to 6.5 min each on 16 vCPUs (AMD EPYC), summing to 86 min.", "r²SCAN single point with band energies (16 atoms, 600 k-points, bands at 153 k-points, spin-polarised): 27 s on 16 vCPUs (AMD EPYC).", "Together these used 96 vCPU-hours."]}}